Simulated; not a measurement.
{"reaction": "AuF → Au + F", "what": "Loss of F from gold monofluoride as a radical, in the gas", "about": "Each species is calculated as one uncharged molecule in vacuum, in its lowest form found, whatever its form in a real solid, liquid or vapour. Molecules are chosen to fill series, and some have never been made.", "series": ["Loss of F from MF as a radical, in the gas", "Loss of X from AuX as a radical, in the gas"], "method": {"program": "The DFT code, in Gaussian basis sets, with all electrons and scalar relativity (X2C).", "structures": "Shapes, conformers and spins were searched with the learned potential OrbMol-v2. The lowest few of each spin were then relaxed in PBE0-D3(BJ), which also gave the harmonic vibrations. That used x2c-TZVPPall on C and H, and the energies' basis on other atoms.", "energies": "Single points on those structures, each with a search for lower electronic states, in x2c-TZVPPall (quadruple zeta from K on) with added diffuse functions, and with no counterpoise correction. Open shells are unrestricted, and so is a singlet where that lowers it. Each species has the spin that is lowest in ωB97M-V, which is the main method. ωB97M(2) is a double hybrid. Its second-order term can fail badly for a partly filled d shell, above all in the first row.", "CCSD(T)": "On restricted Hartree–Fock orbitals, in x2c-TZVPPall, plus MP2's change on going to x2c-QZVPPall with added diffuse functions. Hf to Hg instead have cc-pwCVTZ-PP and cc-pwCVQZ-PP, with core potentials. The valence is correlated, with any shells just under it, and the rest is frozen. It isn't extrapolated to a complete basis.", "thermal_terms": "An ideal gas at 1 bar, of rigid rotors with PBE0-D3(BJ)'s unscaled harmonic vibrations. The entropy of modes under about 100 cm⁻¹ is damped by Grimme's formula. Only one conformer counts, so entropies and free energies of floppy molecules are rough. All the methods share these terms, and the spin–orbit shift.", "charges_and_bond_orders": "Intrinsic charges and spin populations come from the DFT code's own form of intrinsic atomic orbitals, and bond orders are Wiberg–Mayer indices in similar orbitals.", "spin_orbit_coupling": "Its shift is that of self-consistent two-component PBE0, in a triple-zeta basis with spin–orbit core potentials on heavy atoms. A light degenerate radical has its first-order lowering instead, and a free F, Cl or Br atom has its hydride's shift plus that lowering (an atom's from the DFT code's built-in PBE atom)."}, "check_against_measurements": "This reaction counts as unchecked, as the check had too few cases like it. On 30 measured transition metals' bond enthalpies (nearly all to F, Cl or methyl, and none of them to Zr or Hf), ωB97M-V is off by a mean of 18 kJ/mol (4.8%), and passes the marks that were set beforehand.", "check_of_the_search": "Of 139 random reactions that were searched again, with 2.5 times the effort and other random starts, 0 of 263 species and 2 of 32 saddles came out over 4 kJ/mol lower. The largest fall in a barrier was 41 kJ/mol (13%). The reaction enthalpies moved by a mean of 0.1 kJ/mol (0.04%). That leaves out 1 whose repeat hadn't ended.", "products_less_reactants": {"enthalpy_at_298_K_kJ_per_mol": {"ωB97M-V": 298.9, "PBE0-D3(BJ)": 282.3, "r²SCAN-D4": 307.7, "ωB97M(2)": 294.4, "CCSD(T)": 288.8}, "agreement": "The 5 values agree on its sign. They span 25 kJ/mol, or 9% of ωB97M-V's.", "its_parts_kJ_per_mol": {"ωB97M-V electronic energy": 295.0, "spin–orbit shift": 3.6, "PBE0-D3(BJ) zero-point energy": -3.3, "heating to 298 K": 3.5}, "PBE0-D3(BJ)_entropy_at_298_K_J_per_mol_K": 97, "ωB97M-V_Gibbs_energy_at_1_bar_kJ_per_mol": {"298 K": 270, "500 K": 250, "700 K": 229}, "D3(BJ)_dispersion's_part_of_PBE0's_value_kJ_per_mol": 1.2}, "the_broken_bond_in_PBE0-D3(BJ)": {"ligand": "F", "distances_Å": {"Au–F": 1.927}, "bond_order": 0.69, "relaxed_force_constant_N_per_m": 308, "ligand's_intrinsic_charge_e": -0.59, "ligand's_Bader_charge_e": -0.56, "electronic_energy_to_part_the_unrelaxed_fragments_kJ_per_mol": 278, "their_relaxation_afterwards_kJ_per_mol": {"the rest": 0, "the ligand": 0}}, "ceilings_on_the_rate": {"method": "A rough ceiling, as no path was searched: the equilibrium constant, times the rate at which the two products would rejoin if every collision of hard spheres 5 Å across did so, and at most kT/h. A barrier to rejoining, a change of spin or the need to line up makes the real rate lower, perhaps by powers of ten. It's the forward rate alone, in the high-pressure limit, so a small molecule at a reactor's pressure can be far slower, and a surface far faster. The rates aren't checked against measurements, and an error of 10 kJ/mol changes one 8-fold at 300 °C. The methods share their entropies, whose error can be tenfold too, and isn't in the spread.", "200 °C": {"log10_of_the_rate_per_s": {"ωB97M-V": -17.9, "PBE0-D3(BJ)": -16.1, "r²SCAN-D4": -18.9, "ωB97M(2)": -17.4, "CCSD(T)": -16.8}, "spread_across_methods_in_powers_of_ten": 2.8, "in_ωB97M-V": {"set_by": "the products' parting", "ΔH_kJ_per_mol": 300, "log10_of_the_prefactor_of_exp(−ΔH/RT)_per_s": 15.2}}, "300 °C": {"log10_of_the_rate_per_s": {"ωB97M-V": -12.2, "PBE0-D3(BJ)": -10.7, "r²SCAN-D4": -13.0, "ωB97M(2)": -11.8, "CCSD(T)": -11.2}, "spread_across_methods_in_powers_of_ten": 2.3, "in_ωB97M-V": {"set_by": "the products' parting", "ΔH_kJ_per_mol": 301, "log10_of_the_prefactor_of_exp(−ΔH/RT)_per_s": 15.3}}, "400 °C": {"log10_of_the_rate_per_s": {"ωB97M-V": -8.1, "PBE0-D3(BJ)": -6.8, "r²SCAN-D4": -8.8, "ωB97M(2)": -7.8, "CCSD(T)": -7.3}, "spread_across_methods_in_powers_of_ten": 2.0, "in_ωB97M-V": {"set_by": "the products' parting", "ΔH_kJ_per_mol": 302, "log10_of_the_prefactor_of_exp(−ΔH/RT)_per_s": 15.3}}}, "species": [{"species": "AuF", "name": "gold monofluoride", "formula": "AuF", "spin": "singlet", "spins_tried": ["singlet", "triplet"], "starts_relaxed": {"by the learned potential": 14, "by DFT, until clearly higher": 2}, "in_PBE0-D3(BJ)": {"bonds_to_the_centre": [{"ligand": "F", "count": 1, "distances_Å": {"Au–F": 1.927}, "bond_order": 0.69, "relaxed_force_constant_N_per_m": 308, "ligand's_intrinsic_charge_e": -0.59}], "centre's_charge_e": {"intrinsic": 0.59, "Bader": 0.56}, "dipole_moment_D": 4.17, "highest_filled_level_eV": -8.32, "orbital_gap_eV": 4.35, "zero_point_energy_kJ_per_mol": 3.3, "entropy_at_298_K_J_per_mol_K": 242, "strongest_harmonic_infrared_bands_[cm⁻¹,km/mol]": [[549, 48]], "atoms_Å": "Au 0.000 0.000 0.000; F 0.015 0.699 1.796"}}, {"species": "Au", "name": "gold atom", "formula": "Au", "spin": "doublet", "⟨S²⟩_in_ωB97M-V": 0.751, "in_PBE0-D3(BJ)": {"centre's_intrinsic_spin_population": 1.0, "dipole_moment_D": 0.0, "highest_filled_level_eV": -6.69, "orbital_gap_eV": 2.63, "zero_point_energy_kJ_per_mol": 0.0, "entropy_at_298_K_J_per_mol_K": 181, "atoms_Å": "Au 0.000 0.000 0.000"}}, {"species": "F", "name": "fluorine atom", "formula": "F", "smiles": "[F]", "spin": "doublet", "⟨S²⟩_in_ωB97M-V": 0.752}], "run_times": ["search over shapes, conformers and spins, with the learned potential OrbMol-v2 (2 atoms): 11 s on 4 vCPUs (AMD EPYC).", "PBE0-D3(BJ) relaxations and vibrations, in the DFT code, 3 runs (1 to 2 atoms): 4 to 123 s each on 4 vCPUs (AMD EPYC).", "single points in four functionals, with PBE0's charges and bond orders, in the DFT code, 3 runs (1 to 2 atoms): 3 to 134 s each on 4 vCPUs (AMD EPYC).", "PBE0 single points without and with spin–orbit coupling, in the DFT code, 3 runs (1 to 2 atoms): 3 to 13 s each on 4 vCPUs (AMD EPYC).", "CCSD(T) in a triple-zeta basis, and MP2 in a quadruple-zeta one, in the DFT code, 3 runs (1 to 2 atoms): 4 to 10 s each on 4 vCPUs (AMD EPYC).", "PBE0-D3(BJ) single points of the two unrelaxed fragments, in the DFT code (1 atoms): 10 s on 4 vCPUs (AMD EPYC)."]}